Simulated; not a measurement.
{"material": "amorphous SiO₂/largely crystalline HfO₂ with an oxide layer of Tl, at 10.9×10¹⁴ cations/cm²", "family": "thinner and thicker dipole layers between amorphous silica and largely crystalline hafnia", "design": {"dopant": "Tl", "codopant": null, "share": 50, "cations": 12}, "added_cations_1e14_per_cm2": {"Tl": 10.88}, "method": "Learned potentials made this structure. NEP89 quenched the two films, and PET-MAD relaxed them, and then, with every mass set to 25 u, melted the middle of the stack at 5000 K, held it at 3200 K for 4.5 ps, cooled it to 1400 K in 9 ps and then to 100 K, and relaxed it. r²SCAN at 500 eV (PAW, Γ point, dipole correction) then relaxed it for up to 12 steps, towards 0.12 eV/Å. Atoms tagged 0 stayed where the potentials put them, and those tagged 2 moved as one body. The undoped stacks' and crystalline oxides' values were calculated beforehand in the DFT code, with the same PAW files. A threshold shift is the vacuum step of a blank, which is the same stack with a layer of HfO₂, less this stack's. The blank's layer has as many cations as this one. What HSE06 adds to the blank is taken from a blank with eight. No cell was tested for whether bonds still join the silica to the hafnia.", "check_against_measurements": "At this dose the method failed its check. With La, Al and Y, mean shifts from the blank were 0.37 V off, where predicting no shift gives 0.29, though the three came out in the measured order. From the stack with no layer, which wasn't the check's zero, they were 0.20 V off. The measured values were interpolated or scaled from other doses, and the other elements and quantities are unchecked at this one. No measured shift was compared for Tl.", "limits": "There is no silicon channel, gate metal or fixed charge, and the layer was put at the interface by hand. The potentials have no explicit long-range electrostatics. PET-MAD's energies favour large dipoles more than r²SCAN's do, so it probably exaggerates differences between layers. The slab's free faces can set its gap. The melt's height is fixed by an assumed volume for each oxide, which the added thickness mostly repeats.", "note": "This is one small glass. Its step scatters from glass to glass by 0.6 to 1.2 V, depending on the layer, so only the mean of many is a prediction. A state's shares are as the DFT code divides it among the atoms, and another division would give other shares.", "zero_of_the_shifts": "The blank only adds HfO₂ to HfO₂, which should shift nothing, yet its vacuum step lies 0.41 ± 0.05 V from that of the stack with no layer, for an unknown cause. So the zero of these shifts is unsure by about that much, and those from the blank were mostly more negative than the measured ones.", "threshold_shift_of_all_cells_V": {"mean": -1.462, "standard_error": 0.076, "cells": 119, "mean_from_the_stack_with_no_layer": -1.042}, "r2SCAN": {"vacuum_step_hafnia_less_silica_eV": 0.202, "slab_gap_eV": 2.437, "highest_filled_state_shares": {"O": 0.56, "Si": 0.01, "Hf": 0.02, "Tl": 0.41}, "lowest_empty_state_shares": {"O": 0.24, "Si": 0.01, "Hf": 0.0, "Tl": 0.74}, "threshold_shift_V": -1.671, "largest_force_left_eV_per_angstrom": 1.063, "dopants": {"Tl": {"effective_coordination_number": 2.4, "oxygen_bond_angstrom": 2.474, "share_of_its_oxygens_on_Si": 0.5, "share_of_its_oxygens_on_Hf": 0.5}}, "Si_O_Si_bridges": 45, "oxygens_on_one_Si": 6, "O_O_bonds": 0}, "structure_from_the_learned_potentials": {"cell_angstrom": [10.5, 10.5, 31.0], "elements": "O O Si O O O O O O O Si O O O Si Si O O Si Si O O Si Si O O Si O Si Si O Si Si Si Si Si O Si Si O Si O Si O O O O O Si O O O O O O Si O O O O O O O Si O O Si O O O O O O Hf Hf Hf O O O Hf O O O O O Hf O O O Hf Hf Hf O O O Hf O O O O O Hf O O O O O O O Hf O O O O Hf O Hf O O Hf Hf O O O Hf O O O O O Hf O Hf Hf Hf Hf O Hf O O O Hf O Hf Tl Tl O O O O Tl O Tl Tl Tl Tl Tl O Tl Tl Tl Tl", "tags": "101000101101001011110110100000111000111111111010111100001000001000010111221122212111221111121222212112122121221211111212211122222221111211122221111111111111111111", "positions_angstrom": [[8.515, 8.921, 10.287], [10.096, 2.97, 6.373], [1.194, 9.7, 11.454], [10.276, 7.886, 8.496], [8.275, 9.634, 7.853], [0.673, 5.413, 7.615], [8.383, 4.785, 10.715], [6.567, 9.819, 5.708], [1.143, 6.35, 10.065], [0.759, 0.657, 12.022], [7.968, 6.648, 6.722], [3.943, 4.345, 13.173], [10.433, 0.871, 7.918], [6.603, 4.826, 8.714], [6.444, 7.335, 12.352], [10.237, 1.318, 6.363], [3.018, 6.427, 14.642], [0.997, 1.59, 15.741], [9.781, 1.302, 12.277], [1.542, 5.064, 10.942], [8.426, 7.992, 5.866], [3.556, 2.213, 11.533], [3.2, 5.817, 13.187], [3.906, 7.888, 8.272], [2.682, 9.218, 11.887], [9.047, 0.356, 5.739], [1.273, 0.52, 8.749], [5.052, 3.951, 6.893], [8.095, 9.594, 6.24], [8.754, 8.41, 8.805], [6.019, 3.846, 11.143], [3.943, 8.27, 11.406], [3.131, 2.704, 10.042], [2.573, 0.771, 6.209], [4.541, 2.48, 7.343], [5.128, 10.182, 6.373], [5.398, 8.65, 12.074], [0.623, 2.661, 14.597], [8.924, 9.014, 11.842], [7.909, 8.07, 12.634], [6.783, 5.003, 10.354], [3.735, 6.769, 11.955], [3.413, 2.771, 13.103], [2.744, 4.275, 10.174], [1.731, 5.492, 12.491], [2.347, 10.496, 7.644], [9.839, 2.129, 13.641], [4.578, 6.407, 8.123], [9.463, 3.65, 10.376], [0.33, 4.027, 11.104], [6.495, 6.514, 10.925], [9.155, 2.172, 11.019], [7.896, 7.128, 8.291], [5.435, 1.147, 7.055], [3.135, 2.264, 6.547], [9.962, 4.317, 7.335], [8.729, 0.046, 12.373], [4.354, 2.448, 8.95], [2.32, 7.533, 8.033], [6.473, 6.124, 6.365], [8.878, 5.3, 6.612], [1.109, 0.936, 5.528], [4.06, 8.413, 9.8], [0.96, 6.769, 8.509], [9.624, 3.639, 8.782], [4.681, 8.892, 7.258], [5.628, 5.337, 7.516], [1.861, 1.851, 9.486], [3.78, 10.468, 5.449], [0.022, 8.669, 11.97], [1.861, 2.808, 13.525], [1.085, 9.857, 9.844], [5.73, 5.664, 23.54], [6.985, 2.162, 25.122], [8.535, 3.887, 20.106], [5.969, 2.167, 21.401], [8.454, 5.667, 23.727], [5.731, 2.163, 23.54], [5.693, 0.414, 25.496], [3.311, 7.391, 19.884], [5.692, 7.419, 25.496], [1.857, 7.423, 21.39], [1.842, 0.412, 21.697], [9.829, 5.702, 19.945], [0.438, 3.915, 25.488], [9.57, 7.415, 24.015], [2.112, 2.168, 19.835], [9.856, 7.451, 21.842], [7.309, 9.293, 19.8], [3.282, 0.439, 20.285], [8.509, 0.426, 20.37], [6.988, 9.161, 25.122], [7.063, 0.396, 21.763], [3.206, 2.166, 23.736], [5.734, 9.16, 23.538], [9.568, 3.915, 24.014], [0.439, 0.414, 25.489], [7.312, 5.643, 19.845], [8.455, 9.164, 23.728], [4.554, 3.917, 21.894], [8.446, 7.404, 18.046], [4.318, 7.418, 24.026], [9.831, 9.237, 19.885], [8.135, 7.413, 25.545], [2.88, 3.915, 25.548], [4.564, 7.416, 21.8], [5.692, 3.917, 25.497], [2.042, 9.33, 19.703], [8.133, 3.915, 25.54], [1.73, 9.164, 25.121], [9.826, 3.879, 21.806], [0.438, 7.415, 25.489], [4.543, 9.208, 19.861], [9.843, 2.058, 19.889], [5.934, 5.687, 21.388], [4.572, 2.161, 19.922], [0.698, 2.169, 21.395], [0.481, 5.659, 23.532], [7.366, 2.074, 19.857], [1.732, 5.663, 25.12], [6.987, 5.665, 25.121], [1.852, 3.893, 21.734], [4.542, 0.399, 21.879], [8.672, 4.023, 18.048], [9.569, 0.416, 24.016], [3.203, 9.167, 23.736], [2.879, 0.416, 25.551], [3.204, 5.666, 23.734], [0.478, 2.163, 23.534], [8.135, 0.414, 25.543], [4.319, 0.416, 24.027], [9.824, 0.41, 21.907], [8.535, 7.406, 20.086], [0.722, 9.145, 21.382], [5.899, 9.134, 21.39], [4.32, 3.917, 24.024], [3.154, 7.329, 17.87], [3.279, 3.886, 20.315], [4.567, 5.605, 19.872], [0.48, 9.16, 23.534], [8.451, 2.164, 23.727], [1.732, 2.164, 25.12], [2.878, 7.415, 25.549], [0.728, 5.668, 21.381], [3.76, 8.364, 15.822], [6.538, 4.143, 13.658], [7.051, 3.902, 21.594], [7.081, 7.445, 21.558], [4.29, 1.868, 14.083], [6.079, 6.466, 13.613], [6.04, 0.239, 14.023], [0.151, 4.055, 15.214], [10.3, 5.702, 17.451], [6.897, 9.029, 17.429], [3.2, 1.443, 16.451], [6.769, 5.456, 17.459], [9.194, 1.92, 17.163], [2.072, 5.488, 19.774], [6.324, 1.529, 10.631], [9.952, 5.82, 13.86], [2.976, 5.143, 16.914], [0.611, 9.08, 17.691]]}, "structure_after_r2SCAN": {"cell_angstrom": [10.5, 10.5, 31.0], "elements": "O O Si O O O O O O O Si O O O Si Si O O Si Si O O Si Si O O Si O Si Si O Si Si Si Si Si O Si Si O Si O Si O O O O O Si O O O O O O Si O O O O O O O Si O O Si O O O O O O Hf Hf Hf O O O Hf O O O O O Hf O O O Hf Hf Hf O O O Hf O O O O O Hf O O O O O O O Hf O O O O Hf O Hf O O Hf Hf O O O Hf O O O O O Hf O Hf Hf Hf Hf O Hf O O O Hf O Hf Tl Tl O O O O Tl O Tl Tl Tl Tl Tl O Tl Tl Tl Tl", "tags": "101000101101001011110110100000111000111111111010111100001000001000010111221122212111221111121222212112122121221211111212211122222221111211122221111111111111111111", "positions_angstrom": [[8.513, 8.91, 10.286], [10.096, 2.97, 6.373], [1.23, 9.651, 11.441], [10.276, 7.886, 8.496], [8.275, 9.634, 7.853], [0.673, 5.413, 7.615], [8.33, 4.646, 10.741], [6.567, 9.819, 5.708], [1.123, 6.342, 10.057], [0.782, 0.588, 12.039], [7.968, 6.648, 6.722], [3.981, 4.303, 13.095], [10.433, 0.871, 7.918], [6.603, 4.826, 8.714], [6.474, 7.282, 12.35], [10.237, 1.318, 6.363], [3.063, 6.356, 14.572], [0.974, 2.101, 15.678], [9.793, 1.228, 12.246], [1.522, 5.052, 10.93], [8.426, 7.992, 5.866], [3.541, 2.164, 11.496], [3.269, 5.778, 13.107], [3.906, 7.888, 8.272], [2.717, 9.163, 11.871], [9.047, 0.356, 5.739], [1.273, 0.52, 8.749], [5.052, 3.951, 6.893], [8.095, 9.594, 6.24], [8.754, 8.41, 8.805], [5.936, 3.809, 11.097], [4.002, 8.242, 11.391], [3.124, 2.702, 10.027], [2.573, 0.771, 6.209], [4.541, 2.48, 7.343], [5.128, 10.182, 6.373], [5.452, 8.614, 12.063], [0.521, 2.929, 14.381], [8.95, 8.944, 11.837], [7.972, 7.958, 12.626], [6.756, 4.945, 10.358], [3.812, 6.723, 11.874], [3.392, 2.754, 13.053], [2.723, 4.266, 10.153], [1.777, 5.518, 12.444], [2.347, 10.496, 7.644], [9.813, 2.091, 13.576], [4.578, 6.407, 8.123], [9.463, 3.586, 10.377], [0.316, 4.015, 11.092], [6.531, 6.465, 10.924], [9.219, 2.07, 10.95], [7.896, 7.128, 8.291], [5.435, 1.147, 7.055], [3.135, 2.264, 6.547], [9.962, 4.317, 7.335], [8.757, -0.034, 12.384], [4.354, 2.448, 8.95], [2.32, 7.533, 8.033], [6.473, 6.124, 6.365], [8.878, 5.3, 6.612], [1.109, 0.936, 5.528], [4.093, 8.432, 9.786], [0.96, 6.769, 8.509], [9.624, 3.639, 8.782], [4.681, 8.892, 7.258], [5.628, 5.337, 7.516], [1.849, 1.861, 9.46], [3.78, 10.468, 5.449], [0.054, 8.606, 11.91], [1.815, 2.91, 13.386], [1.12, 9.846, 9.834], [6.214, 5.083, 23.218], [7.469, 1.581, 24.799], [9.031, 3.304, 19.821], [6.459, 1.588, 21.087], [8.937, 5.085, 23.404], [6.215, 1.582, 23.217], [6.177, -0.168, 25.174], [3.822, 6.839, 19.658], [6.175, 6.838, 25.174], [2.354, 6.844, 21.142], [2.346, -0.16, 21.384], [10.331, 5.092, 19.66], [0.922, 3.334, 25.166], [10.053, 6.834, 23.692], [2.601, 1.594, 19.512], [10.343, 6.878, 21.511], [7.831, 8.686, 19.473], [3.785, -0.142, 19.984], [9.005, -0.157, 20.045], [7.471, 8.58, 24.799], [7.567, -0.19, 21.438], [3.689, 1.584, 23.413], [6.217, 8.579, 23.216], [10.052, 3.334, 23.691], [0.923, -0.167, 25.166], [7.824, 5.08, 19.497], [8.939, 8.583, 23.405], [5.054, 3.327, 21.571], [9.157, 6.857, 17.725], [4.801, 6.836, 23.704], [10.348, 8.658, 19.575], [8.618, 6.832, 25.222], [3.364, 3.334, 25.226], [5.061, 6.838, 21.465], [6.176, 3.336, 25.174], [2.559, 8.709, 19.427], [8.616, 3.334, 25.218], [2.214, 8.582, 24.799], [10.322, 3.281, 21.495], [0.922, 6.834, 25.166], [5.057, 8.656, 19.565], [10.34, 1.479, 19.572], [6.44, 5.105, 21.061], [5.064, 1.58, 19.601], [1.191, 1.589, 21.078], [0.965, 5.078, 23.21], [7.857, 1.502, 19.564], [2.215, 5.081, 24.798], [7.47, 5.084, 24.799], [2.352, 3.314, 21.41], [5.044, -0.165, 21.558], [9.186, 3.366, 17.736], [10.052, -0.166, 23.693], [3.687, 8.586, 23.413], [3.363, -0.166, 25.228], [3.688, 5.085, 23.412], [0.962, 1.582, 23.211], [8.618, -0.168, 25.221], [4.803, -0.166, 23.705], [10.32, -0.172, 21.577], [9.058, 6.815, 19.798], [1.228, 8.572, 21.087], [6.42, 8.562, 21.073], [4.803, 3.336, 23.702], [3.812, 6.828, 17.605], [3.781, 3.309, 20.012], [5.075, 5.006, 19.557], [0.964, 8.579, 23.211], [8.935, 1.583, 23.405], [2.216, 1.583, 24.798], [3.361, 6.834, 25.227], [1.238, 5.087, 21.083], [4.269, 8.086, 15.788], [6.624, 4.11, 13.634], [7.551, 3.338, 21.275], [7.579, 6.858, 21.24], [4.199, 1.825, 14.058], [6.068, 6.43, 13.613], [5.974, 0.236, 14.069], [-0.096, 4.344, 14.691], [10.997, 4.888, 17.241], [7.533, 8.408, 17.053], [3.049, 1.199, 16.417], [7.492, 4.932, 17.091], [9.448, 1.158, 17.045], [2.588, 4.949, 19.472], [6.216, 1.486, 10.756], [10.691, 6.617, 14.348], [3.691, 4.763, 16.699], [0.959, 8.424, 17.444]]}, "run_times": ["melt and quench of 2 cells with the learned potential PET-MAD, 64 runs (162 atoms): 2,665 to 5,609 s each on 4 vCPUs (AMD EPYC, Intel Xeon).", "r²SCAN relaxation, 119 runs (162 atoms): 107 to 829 s each on 16 vCPUs (AMD EPYC, Intel Xeon).", "HSE06 single point, 4 runs (162 atoms): 426 to 900 s each on 16 vCPUs (AMD EPYC, Intel Xeon)."]}